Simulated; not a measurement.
{"stack_from_the_bottom_up": "IrAl(110) | about 3 O atoms per nm² | IrAl(110)", "subject": "The electrical resistance and the adhesion of a join that holds foreign atoms, such as an etch, a precursor or the air leaves, as at the floor of a via in a chip's wiring.", "series": ["Conductors on both sides of about 3 O atoms per nm² (what changes is the conductor)", "O between two crystals of IrAl(110) (what changes is its amount)"], "method": {"structure": "Plane-wave PAW r²SCAN in our DFT code, at 0 K, with a smooth cutoff centred on 570 eV and no spin–orbit coupling. The slab has 100 atoms and 63 Å², with vacuum beyond it and a dipole correction. Its crystals share one plane lattice, at which each bulk was relaxed along the normal. Each lead's outer planes keep that bulk's spacing, and the upper ones move as one block. The rest was relaxed with 12 k-points in the plane and 0.2 eV of Gaussian smearing, without spin.", "search": "The learned potentials PET-MAD-XS and PET-MAD proposed forms, in 1,305 relaxations and short anneals. Those varied each crystal's translation and twin, the foreign atoms' places, those of a compound's unlike atoms, and the number of each lead's atoms at its face (by whole formula units), which come from or go to its bulk. 3 of 4 independent searches ended within 0.01 J/m² of PET-MAD's lowest. r²SCAN relaxed 14 forms, and the lowest that kept both leads' crystals whole is given. The faces, their orientation and the repeat were chosen, and the foreign atoms were kept at the join and from forming a gas's molecules, so their loss wasn't tried.", "resistance": "Landauer transmission at zero bias between two semi-infinite perfect crystals, from plane-wave PAW DFT in our DFT code, in r²SCAN, PBEsol, LAK (the meta-GGA of Lebeda, Aschebrock and Kümmel) and PBEsol+SOC (with spin–orbit coupling), all on one structure. The junction's potential comes from a slab of 200 atoms, with about 15 Å or more of each crystal, k-points that span 38 Å or more, a Gaussian smearing of 0.1 eV and no search for lower electronic states. Each crystal's potential comes from a bulk run of its own. The plane waves fade out smoothly around 570 eV in r²SCAN, 510 eV in PBEsol, 570 eV in LAK and 510 eV in PBEsol+SOC. The conductance per area, G, is averaged over the electrons' energies at 300 K, with the atoms at rest, and is summed over 86 inequivalent k-points in r²SCAN, on a fixed mesh of 14×12. With G₁ and G₂ the perfect crystals' ballistic conductances, the specific resistance is 1/G − (1/G₁ + 1/G₂)/2, a formula that takes the arriving electrons' directions to be randomised. 1 fΩ m² is 10⁻¹⁵ Ω m².", "adhesion": "The work of separation is the least that was found for a cut at the join, with the foreign atoms free to take any place on either face, so a fast crack may need more. The leads' atoms only relax after each such move, though that can rebuild a face. None comes from or goes to the bulk on parting, so the faces keep any vacancies of the join. The potentials relaxed 749 partings, and r²SCAN their best 6. Those came from two independent searches, whose works agreed within 0.01 J/m². They tried other places for the foreign atoms only in cuts that ran among them or within about a plane of the nearest, though then from any depth, and only relaxed the other cuts. Each half keeps the stack's plane lattice, and was shaken and relaxed by r²SCAN, with no other search for reconstructions. The energies are single points with 26 k-points and 0.15 eV of smearing, extrapolated to none, each with a search for lower electronic states, which tries other magnetic orders in r²SCAN only. PBEsol and RPBE use r²SCAN's structures, scaled evenly to their own mean volume of the two leads."}, "checks_and_errors": {"resistance": "This method missed its lab check. On sharp joins of 27 pairs of elemental metals, the main method differed from the resistances measured in cold, mostly sputtered multilayers by a factor of 1.8 on average, with 16 too high, and several off by over threefold. A magnet counted by a quarter of the sum of its two spins' resistances. Without the 4 pairs that mix most in those samples the mean factor was 1.6. Where two pairs' measurements differ by over 75%, it ordered them rightly 83% of the time. Through a layer of h-BN it was many orders of magnitude under the one measurement, whose transferred sheet may not have been in clean contact. We found no usable measurement for a conducting liner, a residue or a compound's join. As a second code, SIESTA with TBtrans repeated 88 of our smaller junctions in PBEsol, on the same structures and by the same formula. Of those, 53 had a liner or residue, and 81 were drawn at random. It gave no result on 2 more. It hadn't finished 2 more. Our DFT code's whole resistance differed from SIESTA's by a median 1.9%, and by at most 17%.", "adhesion": "Works of adhesion missed our lab check, on 12 similar pairs, nearly all with Cu. Clean cells at 0 K differed from the measurements, most of which were made hot, by 99% of their size on average (10 too high).", "our_tests_of_these_stacks": "In 12 stacks, longer leads with refined k-points moved the resistance by under 4%, but by 9% through graphene. In eight, denser k-points moved the work by under 1%. The structure is far less sure. Nearly tied forms have differed twofold in resistance. In ten such joins a repeat of 1.6 to 2 times the area, with nearly the same amount, changed the resistance by a median 11% and by up to 33%. It changed the work by a median 11% and by up to 43%, except that the weakest join's doubled. Those changes include any misses of the searches. In 12 drawn at random, a search of twice the effort from another seed ended over 0.01 J/m² lower twice and higher twice, by up to 0.09 J/m² (about 4% of a typical work). ", "limits": "A join with foreign atoms is in the lowest form that was found with the conductors' faces free to rearrange, and not as a process would leave it. Leads of one conductor are aligned or twinned, so their clean join has no ordinary grain boundary and little or no resistance, whereas two conductors' has its own. The repeat is too small for wide islands. Semilocal functionals can make an oxide or a halide conduct too well."}, "layers_in_r²SCAN": {"lower IrAl": {"crystal": "CsCl type", "surface_cells": 5, "principal_strains_in_the_plane_percent": [0.0, 0.0], "strain_along_the_normal_percent": 0.0}, "O": {"atoms": {"O": 2}, "atoms_per_nm2": 3.2, "range_of_their_heights_A": 1.68}, "upper IrAl": {"crystal": "CsCl type", "surface_cells": 5, "principal_strains_in_the_plane_percent": [0.0, 0.0], "strain_along_the_normal_percent": 0.0, "least_angle_between_its_closest_rows_and_those_of_the_crystal_below_deg": 0}, "the_conductor's_atoms_at_the_join_beyond_two_perfect_faces": -2}, "resistance": {"by_method": {"r²SCAN": {"specific_resistance_fOhm_m2": 4.91, "conductance_per_fOhm_m2": 0.1225, "perfect_crystal's_ballistic_conductance_per_fOhm_m2": 0.308, "percent_of_channels_reflected": 60.2, "change_in_the_resistance_on_every_other_k_point_percent": 4.5}, "PBEsol": {"specific_resistance_fOhm_m2": 4.69, "conductance_per_fOhm_m2": 0.1282, "perfect_crystal's_ballistic_conductance_per_fOhm_m2": 0.321, "percent_of_channels_reflected": 60.1, "change_in_the_resistance_on_every_other_k_point_percent": -1.8}, "LAK": {"specific_resistance_fOhm_m2": 5.59, "conductance_per_fOhm_m2": 0.1095, "perfect_crystal's_ballistic_conductance_per_fOhm_m2": 0.282, "percent_of_channels_reflected": 61.2, "change_in_the_resistance_on_every_other_k_point_percent": 2.0}, "PBEsol+SOC": {"specific_resistance_fOhm_m2": 6.18, "conductance_per_fOhm_m2": 0.1052, "perfect_crystal's_ballistic_conductance_per_fOhm_m2": 0.301, "percent_of_channels_reflected": 65.0, "change_in_the_resistance_on_every_other_k_point_percent": -1.4}}, "range_across_methods_as_percent_of_their_mean": 28.0, "what_it_adds_to_a_via_of_10_by_10_nm_in_r²SCAN_ohm": 49.1}, "adhesion": {"the weakest cut": {"work_of_separation_J_m2": {"r²SCAN": 3.75, "PBEsol": 3.86, "RPBE": 2.97}, "O_atoms_on_each_half": {"lower": 2, "upper": 0}, "outer_layers_of_each_relaxed_half_ending_at_its_face": {"lower": "5 Ir + 4 Al / 5 Al + 4 Ir / 2 O", "upper": "5 Al + 5 Ir / 5 Al + 5 Ir"}, "work_functions_of_the_parted_faces_in_r²SCAN_eV": {"lower half": 5.23, "upper half": 5.13}}}, "other_low_forms": [{"r²SCAN_energy_over_the_given_form_J_m2": 0.063, "r²SCAN_specific_resistance_fOhm_m2": 5.55}, {"r²SCAN_energy_over_the_given_form_J_m2": 0.066, "r²SCAN_specific_resistance_fOhm_m2": 4.97}], "with_copper_for_comparison": {"Cu(111) | about 3 O atoms per nm² | Cu(111)": {"specific_resistance_fOhm_m2": {"r²SCAN": 0.345, "PBEsol": 0.337, "LAK": 0.352}, "work_of_separation_J_m2": {"r²SCAN": 2.54, "PBEsol": 2.65, "RPBE": 1.66}}}, "bonds_and_charges_in_r²SCAN": {"O": {"its_atoms": {"O": {"atoms": 2, "mean_bader_charge_e": -1.65}}, "their_neighbours": {"O-O": {"shortest_A": 2.42}, "O-Al": {"shortest_A": 1.87, "within_2.24_A": {"for_each_atom": 4.0, "mean_A": 1.98}}, "O-Ir": {"shortest_A": 2.06, "within_2.48_A": {"for_each_atom": 1.0, "mean_A": 2.06}}}, "the_leads'_atoms_within_its_range_of_heights": {"Al": {"atoms": 5, "mean_bader_charge_e": 2.32}, "Ir": {"atoms": 4, "mean_bader_charge_e": -2.35}}, "the_leads'_atoms_that_it_touches_beyond_that_range": {"Al": {"atoms": 3, "mean_bader_charge_e": 2.33}, "Ir": {"atoms": 2, "mean_bader_charge_e": -1.59}}}, "the leads' deeper relaxed planes": {"lower IrAl": {"Al": {"atoms": 10, "mean_bader_charge_e": 2.32}, "Ir": {"atoms": 10, "mean_bader_charge_e": -2.21}}, "upper IrAl": {"Ir": {"atoms": 9, "mean_bader_charge_e": -2.25}, "Al": {"atoms": 8, "mean_bader_charge_e": 2.32}}}, "net_bader_charge_e_per_nm2": {"O": -5.2}}, "notes": ["From the bottom up, the repeat's layers of atoms around the O are 5 Al + 5 Ir / 5 Ir + 4 Al / 1 Al + 1 O / 4 Al + 4 Ir / 1 O / 5 Al + 5 Ir / 5 Al + 5 Ir, with 2.1, 1.4, 0.8, 0.8, 1.3 and 2.1 Å between their mean heights. The plane there that the fewest bonds between the leads' atoms cross has 88% as many as in the lower crystal, counting a bond as fading from 2.67 to 2.98 Å.", "On parting, 1 Al of the leads moved by over 1 Å (up to 1.5), and the work includes whatever that rebuilding gains."], "structure": {"about": "The relaxed slab. Its first 20 atoms and its next 20 are perfect crystal, which the lower and the upper lead continue.", "cell_A": [[7.3328, 0.0, 0.0], [2.4443, 8.6418, 0.0], [0.0, 0.0, 33.0]], "atoms_A": [["Al", 7.333, 2.593, 8.617], ["Al", 2.444, 6.049, 8.617], ["Al", 2.444, 0.864, 8.617], ["Al", 4.889, 4.321, 8.617], ["Al", 7.333, 7.778, 8.617], ["Ir", 4.889, 1.728, 8.617], ["Ir", 7.333, 5.185, 8.617], ["Ir", 0.0, 0.0, 8.617], ["Ir", 2.444, 3.457, 8.617], ["Ir", 4.889, 6.913, 8.617], ["Al", 6.111, 0.864, 6.5], ["Al", 1.222, 4.321, 6.5], ["Al", 3.666, 7.778, 6.5], ["Al", 3.666, 2.593, 6.5], ["Al", 6.111, 6.049, 6.5], ["Ir", 3.666, 0.0, 6.5], ["Ir", 6.111, 3.457, 6.5], ["Ir", 8.555, 6.913, 6.5], ["Ir", 1.222, 1.728, 6.5], ["Ir", 3.666, 5.185, 6.5], ["Ir", 1.263, 1.656, 23.427], ["Ir", 3.708, 5.113, 23.427], ["Ir", 6.152, 8.57, 23.427], ["Ir", 6.152, 3.385, 23.427], ["Ir", 8.596, 6.841, 23.427], ["Al", 3.708, 2.521, 23.427], ["Al", 6.152, 5.977, 23.427], ["Al", 6.152, 0.792, 23.427], ["Al", 1.263, 4.249, 23.427], ["Al", 3.708, 7.706, 23.427], ["Ir", 2.486, 3.385, 25.544], ["Ir", 4.93, 6.841, 25.544], ["Ir", 4.93, 1.656, 25.544], ["Ir", 7.374, 5.113, 25.544], ["Ir", 2.486, 8.57, 25.544], ["Al", 4.93, 4.249, 25.544], ["Al", 7.374, 7.706, 25.544], ["Al", 7.374, 2.521, 25.544], ["Al", 2.486, 5.977, 25.544], ["Al", 2.486, 0.792, 25.544], ["Al", 3.7, 7.808, 14.996], ["Al", 2.88, 2.299, 16.356], ["Al", 6.148, 6.097, 14.969], ["Al", 6.08, 0.869, 14.975], ["Al", 1.268, 4.241, 15.027], ["Ir", 8.584, 6.876, 14.956], ["Ir", 1.131, 1.676, 14.867], ["Ir", 3.781, 5.315, 14.759], ["Ir", 3.668, 0.037, 14.994], ["Ir", 6.126, 3.487, 14.952], ["Al", 2.439, 6.061, 12.812], ["Al", 2.472, 0.899, 12.88], ["Al", 4.907, 4.285, 12.844], ["Al", 7.324, 7.806, 12.885], ["Al", 7.327, 2.602, 12.844], ["Ir", 7.341, 5.198, 12.84], ["Ir", 9.759, 8.61, 12.806], ["Ir", 2.443, 3.482, 12.822], ["Ir", 4.916, 6.955, 12.801], ["Ir", 4.894, 1.741, 12.842], ["Al", 1.238, 4.315, 10.738], ["Al", 3.667, 7.783, 10.716], ["Al", 3.667, 2.593, 10.735], ["Al", 6.12, 6.057, 10.725], ["Al", 6.093, 0.872, 10.744], ["Ir", 6.119, 3.467, 10.723], ["Ir", 8.547, 6.908, 10.715], ["Ir", 1.215, 1.721, 10.729], ["Ir", 3.682, 5.19, 10.718], ["Ir", 3.665, 0.009, 10.723], ["Ir", 7.298, 5.176, 17.075], ["Ir", 2.463, 8.536, 17.097], ["Ir", 4.868, 6.863, 17.074], ["Ir", 5.045, 1.688, 17.126], ["Al", 2.457, 5.867, 17.082], ["Al", 4.825, 4.255, 17.056], ["Al", 7.327, 7.775, 17.079], ["Al", 7.469, 2.543, 17.048], ["Ir", 8.584, 6.807, 19.195], ["Ir", 1.157, 1.479, 19.358], ["Ir", 3.726, 5.128, 19.26], ["Ir", 6.13, 8.569, 19.225], ["Ir", 6.179, 3.388, 19.198], ["Al", 3.706, 7.668, 19.168], ["Al", 3.656, 2.533, 19.081], ["Al", 6.128, 5.99, 19.182], ["Al", 6.108, 0.753, 19.2], ["Al", 1.321, 4.199, 19.056], ["Ir", 2.454, 8.526, 21.346], ["Ir", 2.478, 3.369, 21.288], ["Ir", 4.942, 6.851, 21.35], ["Ir", 4.918, 1.668, 21.306], ["Ir", 7.381, 5.104, 21.298], ["Al", 2.488, 0.776, 21.346], ["Al", 4.936, 4.246, 21.318], ["Al", 7.359, 7.704, 21.299], ["Al", 7.36, 2.517, 21.325], ["Al", 2.481, 5.964, 21.324], ["O", 1.95, 2.732, 17.927], ["O", 2.932, 4.165, 16.246]]}, "run_times": ["r²SCAN relaxation of a bulk crystal, in our DFT code (2 atoms): 9 s on 16 vCPUs (AMD EPYC).", "r²SCAN relaxation of the bulk crystals on their common plane lattice, in our DFT code (2 atoms): 13 s on 16 vCPUs (Intel Xeon).", "search for the stack's forms with the learned potentials PET-MAD-XS and PET-MAD, 4 runs (100 atoms): 1,213 to 2,246 s each on 16 vCPUs (AMD EPYC, Intel Xeon).", "r²SCAN relaxation of the stack, in our DFT code, 14 runs (98 to 102 atoms): 157 to 788 s each on 16 vCPUs (AMD EPYC, Intel Xeon).", "r²SCAN single point of a strained bulk crystal, in our DFT code (2 atoms): 19 s on 16 vCPUs (AMD EPYC).", "r²SCAN single point, in our DFT code, 5 runs (40 to 100 atoms): 545 to 1,644 s each on 16 vCPUs (AMD EPYC, Intel Xeon).", "search for the weakest cut with the learned potentials PET-MAD-XS and PET-MAD, 2 runs (100 atoms): 174 to 196 s each on 16 vCPUs (AMD EPYC, Intel Xeon).", "r²SCAN relaxation of one of the parted halves, in our DFT code, 12 runs (39 to 61 atoms): 47 to 245 s each on 16 vCPUs (AMD EPYC, Intel Xeon).", "PBEsol relaxation of a bulk crystal, in our DFT code (2 atoms): 21 s on 16 vCPUs (Intel Xeon).", "PBEsol single point, in our DFT code, 3 runs (40 to 100 atoms): 390 to 831 s each on 16 vCPUs (Intel Xeon).", "RPBE relaxation of a bulk crystal, in our DFT code (2 atoms): 15 s on 16 vCPUs (AMD EPYC).", "RPBE single point, in our DFT code, 3 runs (40 to 100 atoms): 402 to 928 s each on 16 vCPUs (Intel Xeon).", "r²SCAN transmission in our DFT code, 4 runs (200 atoms): 90 to 740 s each on one H100.", "PBEsol transmission in our DFT code (200 atoms): 110 s on one H100.", "LAK transmission in our DFT code (200 atoms): 104 s on one H100.", "PBEsol+SOC transmission in our DFT code (200 atoms): 377 s on one H100."]}